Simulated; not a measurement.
{"formula": "FeB2O4", "space_group": "P-1", "property": "dielectric response", "method": {"name": "r²SCAN+U (U = 2.5 eV on Fe) finite displacements for the vibrations and the Born charges, by forces and Berry phases, and HSE06 perturbation theory for the electronic permittivity, at 0 K, in its magnetic order", "program": "dft", "known_error": "In our tests of this method on magnetic insulators in which HSE06 gave a value, most of them with a U, the electronic permittivity was typically 5% from the measured one (12 crystals, whose mean errors reached 10%), and the static one typically 7% (15, many measured at room temperature, whose mean errors reached 21%)."}, "notes": ["Perturbation theory here doesn't take r²SCAN with spin, so the electronic permittivity is HSE06's, on the same structure.", "The indices and the reflectance, at normal incidence, hold well below the gap and above the vibrations, and the polarisability is by Clausius and Mossotti's relation. A single permittivity is a mean over directions, and the single index and the reflectance follow from the mean electronic permittivity. The principal indices are listed lowest first, and the birefringence is their spread.", "Tensors have x along a and y in the plane of a and b, and a Born tensor is that of the atom at its site's listed position, with a row for each direction of the field. An element's sites are numbered in the structure's order.", "The listed frequencies are harmonic, at Γ and transverse, with each degenerate set given once. Stability away from Γ wasn't calculated.", "The remaining notes are on the crystal's structure and ground state.", "In our tests on oxides, the gap in r²SCAN with a U missed measured ones by 0.5 eV on average, and was about as often too wide as too narrow.", "r²SCAN+U can choose the wrong magnetic order, or give one to a crystal that really has none.", "With a U, an order of the d orbitals can distort a crystal far more than it really does."], "caution": "The crystal's structure or ground state is in some doubt; see the notes after the results.", "structure": {"cell": {"a": 4.434, "b": 5.5, "c": 5.569, "alpha": 61.46, "beta": 74.77, "gamma": 74.45}, "sites": [["Fe", "2i", 0.245, 0.3428, 0.1626], ["B", "2i", 0.1225, 0.0789, 0.797], ["B", "2i", 0.379, 0.7047, 0.4184], ["O", "2i", 0.0211, 0.7976, 0.9957], ["O", "2i", 0.038, 0.7773, 0.4403], ["O", "2i", 0.4626, 0.0532, 0.728], ["O", "2i", 0.4785, 0.5084, 0.6975]], "relaxed_in": "r²SCAN+U (U = 2.5 eV on Fe)", "starting_structure": "a calculated one from the Materials Project"}, "values": {"static_permittivity": 9.06, "electronic_permittivity": 3.36, "ionic_permittivity": 5.7, "refractive_index": 1.83, "principal_refractive_indices": [1.812, 1.822, 1.862], "birefringence": 0.05, "reflectance_below_the_gap": 0.086, "electronic_polarisability_Å3_per_formula_unit": 5.96, "static_permittivity_tensor": [[8.02, 0, -0.02], [0, 9.6, -0.57], [-0.02, -0.57, 9.54]], "electronic_permittivity_tensor": [[3.42, 0.03, -0.06], [0.03, 3.3, -0.03], [-0.06, -0.03, 3.34]], "born_charges_e": [{"site": "Fe", "mean": 2.46, "tensor": [[2.34, 0.16, 0.11], [0.14, 2.63, 0.04], [0.07, 0, 2.41]]}, {"site": "B1", "mean": 2.42, "tensor": [[2.49, -0.18, -0.02], [-0.09, 2.03, -0.03], [-0.04, 0.08, 2.72]]}, {"site": "B2", "mean": 2.51, "tensor": [[2.67, 0.03, 0], [-0.06, 2.63, -0.25], [-0.02, -0.34, 2.23]]}, {"site": "O1", "mean": -1.84, "tensor": [[-1.44, -0.07, -0.02], [-0.26, -2.27, 0.02], [0.07, -0.07, -1.82]]}, {"site": "O2", "mean": -1.81, "tensor": [[-2.26, 0.34, -0.19], [0.37, -1.22, 0.07], [-0.24, 0.07, -1.95]]}, {"site": "O3", "mean": -1.82, "tensor": [[-2.24, -0.09, 0.46], [-0.02, -1.8, 0.37], [0.44, 0.38, -1.42]]}, {"site": "O4", "mean": -1.91, "tensor": [[-1.56, -0.2, -0.33], [-0.08, -2.0, -0.22], [-0.26, -0.12, -2.18]]}], "infrared_active_frequencies_cm-1": [204, 221, 255, 340, 346, 380, 451, 492, 639, 698, 732, 771, 886, 932, 959, 982, 1008, 1094], "permittivity_that_each_adds": [1.33, 1.01, 1.08, 0.02, 0.07, 0.06, 0.15, 0.0, 0.04, 0.03, 0.12, 0.41, 0.1, 0.3, 0.18, 0.17, 0.54, 0.08], "other_optical_frequencies_cm-1": [167, 175, 232, 282, 347, 399, 424, 446, 562, 589, 601, 628, 649, 707, 790, 853, 855, 974, 1082, 1099, 1126], "highest_polar_longitudinal_frequency_cm-1": 1246}, "ground_state": {"method": "r²SCAN+U", "program": "dft", "energy_above_hull_meV_per_atom": 17, "magnetic_order": "antiferromagnetic"}, "notes_on_the_results": {"notes": ["Of the 5.70 that the ions add to the mean permittivity, 1.33 comes from the vibration at 204 cm⁻¹ (kinetic energy 58% Fe and 34% O), 1.08 from that at 255 cm⁻¹ (49% Fe and 47% O) and 1.01 from that at 221 cm⁻¹ (58% Fe and 33% O). The polar vibrations' mean frequency, weighted by what each adds and taken over inverse squares, is 278 cm⁻¹.", "The lowest optical vibration's kinetic energy is 96% Fe, and the highest one's 63% B and 37% O.", "The structure's symmetry forbids piezoelectricity.", "For comparison, the crystal was relaxed again and calculated wholly in PBEsol, with a U of 3.5 eV on Fe. Its volume there is 0.5% smaller. That gives a mean electronic permittivity of 3.72 and a static one of 9.65, with the lowest vibration at 163 cm⁻¹. That relaxation, and any run in PBEsol with phonons or Berry phases, count in this record's times, but not in its values.", "The remaining notes are on the crystal's structure and ground state.", "The crystal's relaxation began in space group C2/c with 14 atoms in the primitive cell, and didn't keep that symmetry.", "Against the structure on which the magnetic orders were first compared, the lowest one's relaxation strains the crystal by up to 1.3% and shifts atoms by up to 0.05 Å."]}, "run_times": {"this_property": ["r²SCAN+U finite-difference Γ-point phonons with their ground state (28 atoms, 48 k-points, spin-polarised): 57 min on 16 vCPUs (AMD EPYC).", "r²SCAN+U single point with Berry-phase polarisation, 43 runs (28 atoms, 48 k-points, spin-polarised): 61 s to 2.5 min each on 16 vCPUs, summing to 67 min.", "HSE06 single point (28 atoms, 12 k-points, spin-polarised): 3.4 min on 16 vCPUs (AMD EPYC).", "HSE06 DFPT permittivity and Born charges with their ground state (28 atoms, 12 k-points, spin-polarised): 21 min on 16 vCPUs (AMD EPYC).", "PBEsol+U single point, 3 runs (28 atoms, spin-polarised): from 9 s (48 k-points) to 40 s (210 k-points) on 16 vCPUs (AMD EPYC), summing to 63 s.", "PBEsol+U search for the lowest filling of the orbitals (28 atoms, 12 k-points, spin-polarised, light settings): 75 s on 4 vCPUs (AMD EPYC).", "PBEsol+U relaxation (28 atoms, 48 k-points, spin-polarised, 6 steps): 15 s on 16 vCPUs (AMD EPYC).", "PBEsol+U single point with band energies, 2 runs (28 atoms, 210 k-points, spin-polarised): 26 s (bands at 38 k-points) and 53 s (bands at 190 k-points) on 16 vCPUs (AMD EPYC).", "PBEsol+U DFPT Γ-point phonons, permittivity and Born charges with their ground state (28 atoms, 48 k-points, spin-polarised): 59 min on 16 vCPUs (AMD EPYC).", "Together these used 56 vCPU-hours."]}}